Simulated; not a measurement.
{"formula": "Ba3GeO", "space_group": "Pnma", "property": "electronic permittivity and Born charges", "method": {"name": "HSE06 perturbation theory, with the ions held, on the structure from r²SCAN+rVV10", "program": "dft", "known_error": "In our tests of HSE06 on 19 crystals without moments, the electronic permittivity was typically 2% from the measured one, and at worst 35% too low."}, "notes": ["The structure's stability wasn't tested in HSE06."], "caution": "Some of these results are doubtful; see the notes after them.", "structure": {"cell": {"a": 7.582, "b": 10.701, "c": 7.513}, "sites": [["Ba", "4c", 0.0147, 0.25, 0.0733], ["Ba", "8d", 0.2171, 0.0381, 0.7162], ["Ge", "4c", 0.4706, 0.25, 0.9903], ["O", "4a", 0, 0, 0]], "relaxed_in": "r²SCAN+rVV10", "starting_structure": "a calculated one from the Materials Project"}, "values": {"electronic_permittivity": null, "refractive_index": null, "principal_refractive_indices": null, "birefringence": null, "reflectance_below_the_gap": null, "electronic_polarisability_Å3_per_formula_unit": null, "electronic_permittivity_tensor": null, "born_charges_e": null}, "ground_state": {"method": "r²SCAN+rVV10", "program": "dft", "energy_above_hull_meV_per_atom": 0, "magnetic_order": "none"}, "notes_on_the_results": {"notes": ["The numbers that follow are only as calculated, and are too unsure to count as results. The response to a field didn't converge with the k-points of our usual mesh, and no finer one was run.", "Electronic permittivity ε∞, with the ions held: 11.94 along a, 11.58 along b and 11.90 along c, with a mean of 11.81. Well below the gap and above the vibrations, the mean gives a refractive index of 3.436, and the birefringence is 0.052.", "Born charges in e, as means over directions: Ba1 +2.38 (principal values +2.07, +2.40 and +2.68), Ba2 +2.47, Ge −4.33, O −2.99 (principal values −3.29, −3.03 and −2.65).", "Where the gap without exact exchange is narrow or closed, as it is here, HSE06's electronic permittivity can be far off.", "The remaining notes are on the crystal's structure and ground state.", "In r²SCAN+rVV10, a gap as narrow as this crystal's is often half the real one, or less."]}, "run_times": {"this_property": ["HSE06 single point (20 atoms, 18 k-points): 92 s on 16 vCPUs (AMD EPYC).", "HSE06 DFPT permittivity and Born charges with their ground state (20 atoms, 18 k-points): 3.9 h on 16 vCPUs (Intel Xeon).", "Together these used 63 vCPU-hours."]}}